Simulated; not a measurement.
{"formula": "Tl2Mn2TiS6", "space_group": "C2/m", "property": "plasma frequency and Fermi velocity", "method": {"name": "r²SCAN", "program": "The DFT code and BoltzTraP2 26.3.1", "known_error": "In our tests on 28 metals, its plasma frequencies missed the measured ones by 13% in the median and were mostly too high, most of all in the magnets Fe and FeSn, at 1.7 and 2.6 times the measured."}, "notes": ["BoltzTraP2 interpolated the bands from 1738 irreducible k-points. The sums over the Fermi surface are at 300 K, without spin–orbit coupling. The plasma frequency is Drude's, unscreened. All electrons are taken to have one mean free path λ, which isn't calculated. Correlations that make electrons heavier are left out.", "These are the figures of the magnetic order that is given, and can change much with that order.", "The remaining notes are on the crystal's structure and ground state.", "Without a U, r²SCAN can turn an insulating sulfide or selenide with moments into a metal, as r²SCAN did GaV₄S₈ in our tests, though most such metals had no gap in HSE06 either.", "r²SCAN can give a metal moments that are too large, or that the real one lacks, and can choose the wrong order."], "values": {"plasma_frequency_eV": 1.77, "rms_fermi_velocity_1e5_m_per_s": 2.44, "resistivity_times_mean_free_path_1e-16_ohm_m2": 41.8, "lowest_plasma_frequency_eV": 1.26, "highest_plasma_frequency_eV": 2.3, "resistivity_times_mean_free_path_along_best_axis_1e-16_ohm_m2": 27.5, "resistivity_times_mean_free_path_along_worst_axis_1e-16_ohm_m2": 69.3, "spin_polarisation_of_current_percent": 100}, "structure": {"cell": {"a": 6.145, "b": 10.658, "c": 7.75, "beta": 104.91}, "sites": [["Tl", "4g", 0, 0.1659, 0], ["Mn", "4h", 0, 0.3323, 0.5], ["Ti", "2c", 0, 0, 0.5], ["S", "4i", 0.2735, 0, 0.3198], ["S", "8j", 0.2263, 0.165, 0.6797]], "relaxed_in": "r²SCAN", "starting_structure": "a calculated one from the Alexandria database"}, "ground_state": {"method": "r²SCAN", "program": "dft", "energy_above_hull_meV_per_atom": 35, "magnetic_order": "ferromagnetic"}, "notes_on_the_results": {"notes": ["The plasma frequency is 2.30 eV at 4° from [10−1], 1.60 along b and 1.26 at 18° from [101], with a root mean square of 1.77.", "The resistivity times λ is 27.5 × 10⁻¹⁶ Ω m² at 3° from [10−1], 47.8 along b and 69.3 at 17° from [101], with a harmonic mean of 41.8.", "The mean plasma frequency is 1.77 eV for the majority spin and 0.00 eV for the minority spin, which add in squares. In these sums the two spins have 0.45 and 0.00 states per eV and atom. With one relaxation time, the current's spin polarisation is 100%, in favour of the majority spin."]}, "run_times": {"this_property": ["r²SCAN single point with band energies, 9 runs (11 atoms, 384 k-points, spin-polarised): from 25 s (bands at 320 k-points) to 62 s (bands at 579 k-points) on 16 vCPUs (Intel Xeon), summing to 6.8 min.", "BoltzTraP2, band interpolation and Boltzmann transport, 4 runs (11 atoms, 5 bands): from 3 s (98 irreducible k-points) to 13 s (1,738 irreducible k-points) on 4 vCPUs (AMD EPYC), summing to 23 s.", "Together these used 1.8 vCPU-hours."]}}